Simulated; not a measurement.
{"formula": "YCo2", "space_group": "Fd-3m", "property": "surface energy and work function", "of": {"face": "(1 0 0)", "terminations": ["2 Co, with Y at 0.90 Å beneath it as cut", "Y, with 2 Co at 0.90 Å beneath it as cut"]}, "method": {"name": "r²SCAN on a slab", "program": "dft", "known_error": "In our r²SCAN tests on four faces of Fe and Ni, work functions were 0.25 to 1.0 eV too low, and Fe's mean surface energy matched measurement; other magnets' are untested."}, "notes": ["The slab was started in the crystal's magnetic order, and no other was tried at the face.", "The surface stress is rough: in our test on one face of a metal, it went from 0.8 to 1.9 N/m with the mesh and the thickness.", "The moments are sizes, for each element's outermost atoms, however deep those lie. Each is within a sphere whose radius is about 0.4 of its atom's shortest bond, so a change in that bond at the face changes the value by that alone.", "The cut breaks 38.9 Y–Co (2.97 Å), 15.5 Co–Co (2.54 Å) and 7.8 Y–Y (3.11 Å) bonds per nm², for the two new faces together.", "The slab's two sides differ, so its energy and stress are their means, and any pair of numbers is in the order of the terminations.", "The slab is bare and stoichiometric. A learned potential (PET-OMat) chose its cut and starting positions, from which r²SCAN relaxed it, with its middle held. A reconstruction may have been missed, and no other thickness was tried.", "The remaining notes are on the crystal's structure and ground state.", "r²SCAN puts the magnetic metals Cr, Fe and Co too low in energy beside many of their compounds, so one that has been made can seem unstable, most of all where that element is among its competing phases.", "r²SCAN can give a metal moments that are too large, or that the real one lacks, and can choose the wrong order."], "structure": {"origin_choice": 2, "cell": {"a": 7.174}, "sites": [["Y", "8a", 0.125, 0.125, 0.125], ["Co", "16d", 0.5, 0.5, 0.5]], "relaxed_in": "r²SCAN", "starting_structure": "a measured one from the Crystallography Open Database", "slab": {"atoms": 18, "thickness_A": 10.8, "surface_cell": {"a": 5.07, "b": 5.07, "gamma": 90.0}}}, "values": {"mean_surface_energy_J_per_m2": 1.67, "work_function_eV": [3.62, 2.73], "mean_tensile_surface_stress_averaged_over_directions_N_per_m": 2.9, "outer_atoms_move_out_from_slab_middle_A": [{"Co": -0.25}, {"Y": 0.27}], "moment_within_spheres_of_topmost_atoms_μB": [{"Co": 1.74, "Y": 0.27}, {"Co": 1.74, "Y": 0.32}], "their_moment_within_spheres_in_the_crystal_μB": [{"Co": 1.47, "Y": 0.33}, {"Co": 1.47, "Y": 0.33}]}, "ground_state": {"method": "r²SCAN", "program": "dft", "energy_above_hull_meV_per_atom": 51, "magnetic_order": "ferromagnetic"}, "notes_on_the_results": {"notes": ["Another cut of this face gives 1.55 J/m².", "Another cut of this face gives 1.54 J/m²."]}, "run_times": {"this_property": ["The learned potential PET-OMat, first guess at the structure, which DFT may not use (6 atoms): 10 s on 4 vCPUs (AMD EPYC).", "The learned potential PET-OMat, screening and relaxations of candidate slabs, 3 runs (at most 96 atoms): from 30 s (1 face) to 2.9 min (7 faces) on 16 vCPUs (Intel Xeon), summing to 4.5 min.", "r²SCAN relaxation in a fixed cell, 8 runs (spin-polarised, cell with vacuum): from 30 s (18 atoms, 64 k-points, 5 steps) to 7.6 min (60 atoms, 24 k-points, 6 steps) on 16 vCPUs (AMD EPYC), summing to 24 min.", "r²SCAN single point, 12 runs (spin-polarised): from 33 s (18 atoms, 121 k-points, cell with vacuum) to 7.3 min (60 atoms, 44 k-points, cell with vacuum) on 16 vCPUs (AMD EPYC), summing to 29 min.", "r²SCAN single point, 3 runs (6 atoms, spin-polarised): from 76 s (1,936 k-points) to 2.9 min (2,288 k-points) on 4 vCPUs (AMD EPYC), summing to 5.7 min.", "Together these used 16 vCPU-hours.", "These runs were for 8 cuts of its faces together."]}}